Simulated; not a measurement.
{"formula": "CaZrPd6", "space_group": "P4/mmm", "property": "orbital make-up of the electronic states", "method": {"name": "r²SCAN, with Löwdin's projections of the states", "program": "our DFT code", "known_error": "In our tests on 61 crystals, our DFT code and VASP agreed within 0.05 eV on a centre and 1 point on a share nine times in ten, but another choice of orbitals often changes a share by 10 to 60% of itself, and typically moves a centre by 0.1 eV, or by 0.3 for an early metal's d and 0.7 for a metal's p."}, "notes": ["Our DFT code projects the states on free atoms' orbitals, made orthogonal by Löwdin's method, and our own script averages over energy, so counts and shares are approximate.", "A shell's centre is the mean energy of the middle 80% of its filled states, over all its element's atoms, and its marks are the means around their 10% and 90% points. Its count includes its share of the bonds, so a formally empty shell has one too.", "Energies are from the Fermi level, and states are counted down to −12 eV, or −17 for Zr 4d. A shell may have gaps between its marks, so its centre is a mean and needn't be a level. Weight in a distant band can pull a mark far out, and the centre too.", "Densities of states are of both spins, and are converged to about 5%, except beside narrow peaks and in dips. Those at the Fermi level are averaged over about 0.1 eV, so beside a steep edge they take in its tail.", "The rest of the states lies in shells that aren't named, such as most elements' outer s, or in no orbital, as between the atoms. Most metals' empty p shells aren't projected on, so their neighbours' counts and shares take in part of that weight.", "The empty d shell of Ca is projected on for the shares, and not for the counts.", "The d shell of Ca is wide enough to take in part of the neighbours' states, so its weight at the Fermi level can be too high."], "values": {"filled_shells": {"Zr 4d": {"electrons_per_atom": 2.7, "centre_eV": -3.07, "lower_mark_eV": -4.7, "upper_mark_eV": -0.6}, "Pd 4d": {"electrons_per_atom": 9.4, "centre_eV": -2.6, "lower_mark_eV": -4.3, "upper_mark_eV": -0.9}}, "states_at_the_fermi_level_per_eV_per_atom": 0.39, "mean_states_per_eV_per_atom_in_ranges_from_the_fermi_level": {"−1.5 to 0 eV": 1.08, "−0.3 to 0 eV": 0.73, "0 to 0.3 eV": 0.28, "0 to 1.5 eV": 0.15}, "shares_at_the_fermi_level_percent": {"Pd 4d": 50, "Zr 4d": 14, "Ca 3d": 6, "the rest": 29}, "states_at_the_fermi_level_per_eV_per_atom_of_its_element": {"Ca 3d": 0.19, "Zr 4d": 0.45, "Pd 4d": 0.26}}, "structure": {"cell": {"a": 4.046, "c": 8.087}, "sites": [["Ca", "1a", 0, 0, 0], ["Zr", "1b", 0, 0, 0.5], ["Pd", "1c", 0.5, 0.5, 0], ["Pd", "1d", 0.5, 0.5, 0.5], ["Pd", "4i", 0, 0.5, 0.2623]], "relaxed_in": "r²SCAN", "starting_structure": "a calculated one from the Alexandria database"}, "ground_state": {"method": "r²SCAN", "program": "our DFT code", "energy_above_hull_meV_per_atom": 5, "magnetic_order": "none"}, "notes_on_the_results": {"notes": ["Within 1.5 eV of the Fermi level the density of states, per eV and atom and averaged over about 0.1 eV, is highest (2.07) at the lower end of that range. Within 1.5 eV of the Fermi level it is lowest (0.055) at +1.40 eV."]}, "run_times": {"this_property": ["Our DFT code, r²SCAN single point with density of states, 2 runs (8 atoms, 405 k-points, 2,048-point k-mesh for the density of states): 37 to 41 s each on 4 vCPUs (AMD EPYC).", "Of these, the runs added for the analysis of the shells (methods run: r²SCAN) used 2.5 vCPU-minutes.", "Of these, the runs added for the analysis of the Fermi level (methods run: r²SCAN) used 2.7 vCPU-minutes.", "A calculation may also rest on runs that weren't added for it."]}}